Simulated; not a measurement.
{"step": "N–H → bare N + H on a nearby anion", "site": "a dangling bond on N, backed by three Ga", "place": "0.9 Å into the Al₀.₂₅Ga₀.₇₅N from interface 2, the N face, (000-1), of Al₀.₂₅Ga₀.₇₅N under SiO₂", "stack": "SiO₂ on the polar faces of Al₀.₂₅Ga₀.₇₅N", "series": ["the step X–H → bare X + H on a nearby anion (X is the site's own atom), at the dangling bonds in a stack of SiO₂ on the polar faces of Al₀.₂₅Ga₀.₇₅N"], "model": "The clean cell has 266 atoms and is 11.5 × 11.5 Å in the plane. It repeats 12 Å of Al₀.₂₅Ga₀.₇₅N and 13 Å of amorphous SiO₂, with no vacuum. In the plane the Al₀.₂₅Ga₀.₇₅N has r²SCAN's lattice constant of GaN (a = 3.184 Å). About a quarter of each plane's cations are Al, at random, but its band edges are an ordered alloy's. The film is one small, fully bonded network of about 2.3 g/cm³, which stands in for the glass. Interface 1 has nine Ga–O and three Al–O bonds to the film. Interface 2 has seven N–Si and four N–Ga bonds to the film, with four Ga atoms in the film beside it. Both faces' bonding was chosen by counting electrons, to fill every bond and to offset the crystal's polarisation. The cell has one threefold Al atom and three threefold O atoms. The cell began with the bonds of a model of SiO₂ on the polar faces of GaN. That is one of 48 networks that were annealed by switching bonds under a model of springs, with six H atoms on chosen sorts of site. The learned potential PET-MAD relaxed the lowest, and r²SCAN chose among eight for a low energy, a clean gap, a small field in the channel and a usual density. The cell was aged until 47 anneals and pushes with PET-MAD proposed nothing that r²SCAN put 0.01 eV lower. r²SCAN then relaxed its atoms and its period. A real interface has many local structures, and this is only one.", "method": "Plane-wave PAW DFT in our DFT code, with waves that fade out about a cutoff of 510 eV and end at 561, the one k-point (¼, ¼, ¼) and 0.01 eV of Gaussian smearing. A model of springs sketched routes for this step, with its possible partners and the sides from which they meet. A learned potential followed those, and proposed 3 routes. The meta-GGA r²SCAN took a single point at each one's top, and relaxed the ends of each, with all atoms free in a fixed lattice. It ran a climbing-image nudged elastic band of five inner images on 2 of them, and the one with about the lowest top is given, with a preference for the named bonds and for low ends. The screened hybrid HSE06 then relaxed that route's ends and band again. The values in the double range-separated hybrid HISS are single points on HSE06's structures. The values in the GGA RPBE are single points on r²SCAN's structures. The periodic images of each stage's fitted dipole are removed by this study's own model of layered dielectrics. Every functional's start, top and end were solved with a search for lower electronic states. This is one step at one site of one model, and another mechanism can be lower. The energies have no vibrations, tunnelling or temperature.", "known_errors": "Against 10 measured activation energies of H₂'s reaction with dangling bonds and of the H's loss, with zero-point terms, HSE06 was 0.35 eV off on average (16% of their size). That missed our marks, but beat predicting no change between like cases. The others' mean misses were: HISS 0.36 eV (17%), r²SCAN 0.39 eV (18%). At the Si and Ge of a channel, its barriers counted from H₂ in the gas were on average 0.33 eV too low (21%), and its energies to free an H atom 0.48 eV too high (18%). Some of the measured barriers count from H₂ dissolved in the oxide, which could move that first error by 0.1 eV (6%) either way. Those are all in Si, SiGe, SiC or SiO₂, and no other material's, passivant's or step's energy was checked. In 162 cases drawn at random, a wider search from another seed found a top over 0.1 eV lower in r²SCAN for 11, by up to 1.05 eV (65% of its barrier). In 124 cases, VASP's r²SCAN barrier on the same structures differed by 0.01 eV on average (0.9%).", "notes": ["The two paths differ in whether Ga169–O171 and Ga169–O251 change, so some of the functionals' spread may come from that."], "conventions": "The reaction energy is the end's less the start's. Each is this route's own local minimum, with the reactants or the products side by side, and their lowest form can lie well under it. Atoms keep their numbers in the clean stack, but for added ones and the site's own H, which follow those, and z runs across the layers. Each near atom is given in one periodic image, so a bond may cross the cell's edge. An IAO charge is an atom's charge in our DFT code's intrinsic atomic orbitals.", "bonds_in_HSE06": {"broken": ["N7–H267", "Ga169–O171"], "formed": ["Ga169–O251", "O171–H267"]}, "barrier_eV": {"HSE06": 1.19, "HISS": 1.31, "r²SCAN": 1.14, "RPBE": 1.02}, "reverse_barrier_eV": {"HSE06": 0.41, "HISS": 0.48, "r²SCAN": 0.36, "RPBE": 0.29}, "reaction_energy_eV": {"HSE06": 0.78, "HISS": 0.83, "r²SCAN": 0.78, "RPBE": 0.73}, "agreement_of_the_functionals": {"spread_of_the_barrier": "0.29 eV, or 24% of HSE06's barrier", "all_give_the_reaction_energy_one_sign": true}, "paths": {"HSE06": {"distance_along_it_angstrom": [0.0, 0.6, 1.23, 1.88, 2.57, 3.28, 4.1], "uncorrected_energy_eV": [0.0, 0.02, 0.21, 1.19, 0.94, 0.81, 0.78], "lengths_angstrom": {"N7–H267": [1.02, 1.03, 1.04, 1.48, 2.19, 2.73, 2.85], "Ga169–O171": [1.9, 1.9, 1.92, 2.06, 2.21, 2.33, 2.38], "Ga169–O251": [2.59, 2.59, 2.53, 2.41, 2.27, 2.24, 2.21], "O171–H267": [2.26, 2.21, 1.87, 1.16, 0.98, 0.98, 0.98]}}, "r²SCAN": {"distance_along_it_angstrom": [0.0, 0.5, 1.03, 1.5, 2.11, 2.75, 3.18], "uncorrected_energy_eV": [0.0, 0.04, 0.41, 1.14, 0.93, 0.8, 0.78], "lengths_angstrom": {"N7–H267": [1.03, 1.03, 1.07, 1.5, 2.13, 2.64, 2.77], "O171–H267": [2.24, 2.11, 1.69, 1.16, 0.99, 0.98, 0.98]}}}, "hydrogen's_vibrations_in_r²SCAN": {"moving_atoms_with_all_others_held": ["H267"], "harmonic_modes_per_cm": {"start": [982, 1054, 3232], "top": ["905i", 1209, 1515], "end": [629, 1142, 3383]}, "zero_point_energy_to_add_eV": {"barrier": {"H": -0.158, "D": -0.112}, "reverse_barrier": {"H": -0.151, "D": -0.107}, "reaction_energy": {"H": -0.007, "D": -0.005}}}, "rates": {"about": "Estimates as (kT/h) exp(−barrier/kT), with any zero-point term above, and with no entropy or tunnelling. They are for atoms that already lie as at that end, so the supply of a reactant isn't in them. A barrier under 0.15 eV has none, nor has a path with no top between its ends, or an end that is held or that lies over a dip. The isotope ratio is from the harmonic partition functions of the modes above. An error of 0.1 eV is a factor of 18 at 125 °C, and of 6 at 400 °C.", "forward at 125 °C": {"log10_per_second": {"HSE06": -0.1, "HISS": -1.7, "r²SCAN": 0.5, "RPBE": 2.0}, "spread_in_decades": 3.7, "rate_over_that_with_D_for_every_moving_H": 4.0}, "forward at 400 °C": {"log10_per_second": {"HSE06": 5.4, "HISS": 4.5, "r²SCAN": 5.8, "RPBE": 6.7}, "spread_in_decades": 2.2, "rate_over_that_with_D_for_every_moving_H": 2.4}, "reverse at 125 °C": {"log10_per_second": {"HSE06": 9.6, "HISS": 8.8, "r²SCAN": 10.3}, "spread_in_decades": 1.5, "rate_over_that_with_D_for_every_moving_H": 4.0}, "reverse at 400 °C": {"log10_per_second": {"HSE06": 11.2, "HISS": 10.7, "r²SCAN": 11.6}, "spread_in_decades": 0.9, "rate_over_that_with_D_for_every_moving_H": 2.4}}, "electrons_in_HSE06": {"gap of Al₀.₂₅Ga₀.₇₅N, eV": 3.72, "start": {"iao_charges": {"H267": 0.33, "N7": -0.82, "O171": -0.89}, "localised orbitals over the valence edge of Al₀.₂₅Ga₀.₇₅N": [{"eV": -0.31, "spin": "both", "filling": 1.0, "largest_shares": {"O158": 0.23, "O171": 0.21, "O170": 0.1}}]}, "top": {"iao_charges": {"H267": 0.36, "N7": -0.88, "O171": -0.79}}, "end": {"iao_charges": {"H267": 0.42, "N7": -0.92, "O171": -0.78}, "localised orbitals over the valence edge of Al₀.₂₅Ga₀.₇₅N": [{"eV": 0.89, "spin": "both", "filling": 1.0, "largest_shares": {"N7": 0.61}}]}}, "ends_in_HSE06": {"start": [{"atom": "H267", "bonds_angstrom": {"N7": 1.025}}, {"atom": "N7", "bonds_angstrom": {"H267": 1.025, "Ga25": 1.929, "Ga19": 1.931, "Ga20": 1.931}, "bond_angles_degrees": [102.3, 108.5, 108.7, 112.0, 112.1, 112.6]}, {"atom": "O171", "bonds_angstrom": {"Si186": 1.623, "Ga169": 1.9}, "bond_angles_degrees": [140.0]}], "end": [{"atom": "H267", "bonds_angstrom": {"O171": 0.975}}, {"atom": "N7", "bonds_angstrom": {"Ga20": 1.844, "Ga19": 1.852, "Ga25": 1.854}, "bond_angles_degrees": [112.2, 113.6, 114.0]}, {"atom": "O171", "bonds_angstrom": {"H267": 0.975, "Si186": 1.684}, "bond_angles_degrees": [111.5]}]}, "near_atoms_in_HSE06_angstrom": {"start": {"H267": [0.76, -0.18, 0.47], "O171": [-0.87, 0.52, -0.94], "N7": [0.8, -0.15, 1.49], "O159": [0.91, -2.0, -0.73], "Ga20": [-0.52, 1.12, 2.12], "Ga169": [-0.28, 2.29, -0.59], "H176": [-2.2, 0.68, 0.56], "Si186": [-2.06, -0.27, -1.72], "Ga19": [0.37, -1.97, 1.97], "Ga157": [-0.84, -2.52, -0.78], "N4": [-2.29, 0.64, 1.57], "Ga25": [2.58, 0.34, 2.02], "O168": [2.91, 0.49, -0.93], "O158": [-1.51, -1.68, -2.21], "O213": [-3.17, -0.77, -0.58], "O170": [-1.94, 2.77, -1.08], "N10": [2.98, 2.11, 1.3], "O244": [-2.96, 0.46, -2.82], "N35": [-0.52, 1.16, 4.03], "N34": [0.35, -1.96, 3.92], "Ga52": [0.78, -0.18, 4.58], "N40": [2.55, 0.36, 3.97], "O251": [0.1, 4.83, -0.91]}, "top, those over 0.1 Å from the start": {"H267": [0.0, 0.0, 0.0], "O171": [-0.71, 0.43, -0.81], "N7": [0.66, -0.11, 1.33], "O159": [0.88, -2.07, -0.82], "Ga169": [-0.24, 2.41, -0.52], "H176": [-2.29, 0.75, 0.59], "Ga19": [0.34, -1.9, 1.9], "Ga157": [-0.85, -2.63, -0.77], "Ga25": [2.44, 0.32, 1.91], "O170": [-1.98, 2.58, -0.97], "O244": [-2.76, 0.52, -2.79]}, "end, those over 0.1 Å from the start": {"H267": [0.03, -0.18, -1.21], "O171": [-0.75, 0.41, -1.24], "O159": [0.83, -2.04, -0.83], "Ga169": [-0.19, 2.6, -0.5], "Si186": [-2.11, -0.39, -1.82], "Ga19": [0.38, -1.86, 1.94], "Ga157": [-0.89, -2.63, -0.74], "O158": [-1.61, -1.84, -2.2], "O170": [-1.95, 2.53, -0.9], "O244": [-2.95, 0.39, -2.91]}}, "other_routes_in_r²SCAN": ["Its top lies 0.01 eV under the given one's."], "run_times": ["r²SCAN relaxation in our DFT code (266 atoms): 43 s on 16 vCPUs (AMD EPYC).", "r²SCAN single point with a search for lower states in our DFT code, 4 runs (266 atoms): 143 to 190 s each on 16 vCPUs (AMD EPYC).", "sketches of the reaction's routes from a model of springs: 4 s on 2 vCPUs (AMD EPYC).", "searches for saddles and their ends with a learned potential, and not DFT (266 atoms): 14 s on one shared H100.", "r²SCAN single point in our DFT code, 3 runs (266 atoms): 60 to 67 s each on 16 vCPUs (AMD EPYC, Intel Xeon).", "r²SCAN relaxation of a reaction's end in our DFT code, 6 runs (266 atoms): 89 to 417 s each on 16 vCPUs (AMD EPYC, Intel Xeon).", "r²SCAN elastic band in our DFT code, 2 runs (266 atoms): 642 to 950 s each on 16 vCPUs (AMD EPYC).", "HSE06 relaxation in our DFT code (266 atoms): 25 s on one H100.", "HSE06 single point with a search for lower states in our DFT code (266 atoms): 35 s on one H200.", "HSE06 relaxation of a reaction's end in our DFT code, 2 runs (266 atoms): 504 to 873 s each on 16 vCPUs (Intel Xeon).", "HSE06 elastic band in our DFT code (266 atoms): 2,566 s on 32 vCPUs (Intel Xeon).", "HSE06 single point with a search for lower states in our DFT code, 3 runs (266 atoms): 629 to 835 s each on 32 vCPUs (AMD EPYC, Intel Xeon).", "HISS single point with a search for lower states in our DFT code, 3 runs (266 atoms): 737 to 1,023 s each on 32 vCPUs (Intel Xeon).", "HISS single point with a search for lower states in our DFT code (266 atoms): 73 s on one H100.", "RPBE single point with a search for lower states in our DFT code, 4 runs (266 atoms): 138 to 251 s each on 16 vCPUs (AMD EPYC, Intel Xeon).", "r²SCAN displacements of hydrogen in our DFT code, 3 runs (266 atoms): 364 to 387 s each on 16 vCPUs (Intel Xeon)."]}